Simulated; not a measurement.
{"formula": "HfV4Mo", "space_group": "F-43m", "property": "orbital make-up of the electronic states", "method": {"name": "r²SCAN, with Löwdin's projections of the states", "program": "our DFT code", "known_error": "In our tests on 61 crystals, our DFT code and VASP agreed within 0.05 eV on a centre and 1 point on a share nine times in ten, but another choice of orbitals often changes a share by 10 to 60% of itself, and typically moves a centre by 0.1 eV, or by 0.3 for an early metal's d and 0.7 for a metal's p."}, "notes": ["Our DFT code projects the states on free atoms' orbitals, made orthogonal by Löwdin's method, and our own script averages over energy, so counts and shares are approximate.", "A shell's centre is the mean energy of the middle 80% of its filled states, over all its element's atoms, and its marks are the means around their 10% and 90% points. Its count includes its share of the bonds, so a formally empty shell has one too.", "Energies are from the Fermi level, and states are counted down to −17 eV. A shell may have gaps between its marks, so its centre is a mean and needn't be a level. Weight in a distant band can pull a mark far out, and the centre too.", "Densities of states are of both spins, and are converged to about 5%, except beside narrow peaks and in dips. Those at the Fermi level are averaged over about 0.1 eV, so beside a steep edge they take in its tail.", "The rest of the states lies in shells that aren't named, such as most elements' outer s, or in no orbital, as between the atoms. Most metals' empty p shells aren't projected on, so their neighbours' counts and shares take in part of that weight.", "These states are calculated without spin–orbit coupling, which would split Hf 5d."], "caution": "The crystal's structure or ground state is in some doubt; see the notes after the results.", "values": {"filled_shells": {"Hf 5d": {"electrons_per_atom": 3.1, "centre_eV": -1.39, "lower_mark_eV": -3.1, "upper_mark_eV": -0.2}, "V 3d": {"electrons_per_atom": 4.0, "centre_eV": -1.15, "lower_mark_eV": -2.9, "upper_mark_eV": -0.2}, "Mo 4d": {"electrons_per_atom": 5.3, "centre_eV": -1.46, "lower_mark_eV": -3.1, "upper_mark_eV": -0.4}}, "states_at_the_fermi_level_per_eV_per_atom": 1.67, "mean_states_per_eV_per_atom_in_ranges_from_the_fermi_level": {"−1.5 to 0 eV": 1.96, "−0.3 to 0 eV": 2.13, "0 to 0.3 eV": 0.66, "0 to 1.5 eV": 0.74}, "shares_at_the_fermi_level_percent": {"V 3d": 62, "Hf 5d": 11, "Mo 4d": 9, "the rest": 19}, "states_at_the_fermi_level_per_eV_per_atom_of_its_element": {"Hf 5d": 1.08, "V 3d": 1.55, "Mo 4d": 0.88}}, "structure": {"cell": {"a": 7.123}, "sites": [["Hf", "4a", 0, 0, 0], ["V", "16e", 0.6254, 0.6254, 0.6254], ["Mo", "4c", 0.25, 0.25, 0.25]], "relaxed_in": "r²SCAN", "starting_structure": "a calculated one from the Alexandria database"}, "ground_state": {"method": "r²SCAN", "program": "our DFT code", "energy_above_hull_meV_per_atom": 60, "magnetic_order": "ferromagnetic", "kind_of_order_is_decided_in_this_method": false}, "notes_on_the_results": {"notes": ["Within 1.5 eV of the Fermi level the density of states, per eV and atom and averaged over about 0.1 eV, is highest (2.73) at −0.70 eV. It stays above half of that from −1.03 to +0.03 eV. Within 1.5 eV of the Fermi level it is lowest (0.22) at +0.35 eV.", "The remaining notes are on the crystal's structure and ground state.", "DFT often gives a metal weak moments that the real one lacks, so this one's may not be real."]}, "run_times": {"this_property": ["Our DFT code, r²SCAN single point with density of states (6 atoms, 9×9×9 k-mesh, 16×16×16 k-mesh for the density of states, spin-polarised): 93 s on 4 vCPUs (AMD EPYC).", "Our DFT code, r²SCAN single point with density of states (6 atoms, 13×13×13 k-mesh, 16×16×16 k-mesh for the density of states, spin-polarised): 42 s on 16 vCPUs (AMD EPYC).", "Together these used 17 vCPU-minutes."]}}